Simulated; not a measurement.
{"film": "hydrogenated amorphous silicon carbonitride (SiCN:H) with 21% H", "guest": "Fe", "method": "Plane-wave PAW DFT in our DFT code, at Γ, in fixed periodic cells with one added atom of the guest. Many starts were proposed by a learned potential, and r²SCAN found every structure here, with a cutoff of 330 eV, coarse grids and a held total spin. Energies are single points at those structures, with a free spin and the program's search for lower electronic states, in r²SCAN, r²SCAN+rVV10 and PBEsol at 570 eV, and in HSE06 and DD-PBE0 at 510 eV. (The cutoffs are smooth, and the program's warnings quote their upper ends, 10% higher.) Another method may prefer another site, spin or path than r²SCAN's. DD-PBE0 is PBE0 with 1/ε∞ of exact exchange, here 0.23. A full shell with a wide gap was tested for a magnetic state only in r²SCAN. There is no spin–orbit coupling, and no thermal or zero-point term. A cell's highest filled and lowest empty Kohn–Sham levels are given where they lie at the guest, shifted for its images, which can put them outside the gap.", "cells": "The film is modelled by 5 periodic cells, with no surface, which were chosen from 12 for a low energy and a wide gap. Each was built from chosen groups, with no dangling bond, by Wooten, Winer and Weaire's bond switching on our own rough springs, at a chosen 2.35 g/cm³, so its chemistry is assumed, and a deposited film has more defects. The learned potential PET-MAD-S 1.6 then relaxed each, with or without a brief anneal, and kept whichever of 60 or more local disturbances lowered it, and r²SCAN+rVV10 relaxed it to zero stress. This record uses 2 of them. Once relaxed, the first has one twofold N.", "check_against_measurements": "We found no measured energy of solution or charge level to check these against. Ten ions' bonds in silica, two silicate glasses and As₂Se₃ were a mean of 3.7% from those in X-ray absorption, and mostly too long, which missed our mark of 3%. The measured ions have compensating charges nearby, which these lack, and six are in a glass of another composition.", "known_errors": "Cells scatter by a median 0.14 eV, and in 10 trials another seed's first search moved the stablest energy by a mean of 0.15 eV (each about 6% of a typical one), and at worst by 0.65 eV. In cells four times as large, 9 energies at charge +1 moved by a mean of 0.02 eV (about 1%), 16 at +2 by 0.10 eV (2%), and 10 at higher charges by 0.25 eV (5%), and at worst by 0.53 eV. About a tenth of charged sites have a potential that is centred away from the guest, and can be further off. VASP's r²SCAN, at the same structures, differed from 21 energies of solution by a mean of 0.04 eV (1.5%). A search twice as hard found a site over 0.1 eV lower for 16 of 81 charges, and ended that much higher for 3. Real films have rarer and deeper sites, and other defects, than a few small cells do, and their density may differ.", "film_alone": {"atoms_in_a_cell": {"Si": 46, "N": 32, "C": 26, "H": 28}, "density_g_per_cm3": 2.51, "r²SCAN_permittivity_at_Γ_as_a_median_of_three_cells": {"static": 7.48, "optical": 4.29}, "gap_at_Γ_eV": {"r²SCAN": 3.16, "r²SCAN+rVV10": 3.14, "PBEsol": 2.68, "HSE06": 3.91, "DD-PBE0": 4.5}, "flaws_summed_over_these_cells": {"N with 2 bonds": 1, "C with 5 bonds": 1, "Si with 5 bonds": 1, "N with 4 bonds": 1}}, "definitions": "An energy of solution is that of moving one atom from its own crystal (ferromagnetic bcc Fe, relaxed in each semilocal method on a dense mesh), or from the vacuum, to the lowest site found in a cell. Any electrons go to or from the middle of that method's gap. A real contact sets another Fermi level, and each eV higher adds the charge × 1 eV, so a negative energy needn't mean that the metal dissolves. A charge is the whole cell's, and needn't be the guest's oxidation state. Its images are corrected by Kumagai and Oba's scheme. Charges from −1 to +3 were tried. A learned potential relaxed over 100 starts in a cell, in its voids and its bonds, and at each charge r²SCAN relaxed the lowest few and some others. In cell 2 r²SCAN also started from low sites found there for Co. The guest replaces no atom, so a slow reaction with the film could end lower. A charge has values only if r²SCAN leaves no loose electron, hole or spin in the film in at least half of the cells, though the film's own bonds may take up or give a pair of electrons. A level under 0 or over the gap lies in a band. Two of the film's atoms count as bonded up to 0.33 Å over their covalent radii's sum, unless both are Si, Ge, B or P and they share two or more N, O or C neighbours. A bond is listed as broken or made only if their distance also changes by over 0.5 Å, and a metal's contacts with metals, Si or Ge aren't listed.", "stablest_charge_at_mid-gap": {"r²SCAN": "0", "r²SCAN+rVV10": "0", "PBEsol": "0", "HSE06": "0", "DD-PBE0": "0"}, "references'_moments_μB": {"the_free_atom": 4.0, "an_atom_of_its_crystal": {"r²SCAN": 2.6, "r²SCAN+rVV10": 2.6, "PBEsol": 2.1}}, "mean_charge_levels_over_the_valence_edge_eV": {"r²SCAN": {"+2/+1": -0.02, "+1/0": 0.89, "0/−1": 1.77}, "r²SCAN+rVV10": {"+2/+1": 0.0, "+1/0": 0.89, "0/−1": 1.77}, "PBEsol": {"+2/+1": -0.49, "+1/0": 0.4, "0/−1": 1.94}, "HSE06": {"+2/+1": 0.88, "+1/0": 1.75, "0/−1": 2.09}, "DD-PBE0": {"+2/+1": 1.12, "+1/0": 1.99, "0/−1": 2.42}}, "methods_agree_on": {"the_stablest_charge": true, "the_sign_from_its_crystal": true, "the_sign_from_the_free_atom": true}, "charges_with_no_value": {"+3": "In r²SCAN a hole lies in the film, or in a new bond between its anions, in most or all of the cells."}, "doubts": ["Some of these results are doubtful; see the notes after them."], "notes_on_the_results": {"doubts": ["At charge −1 in cell 1, in r²SCAN, r²SCAN+rVV10, PBEsol, HSE06 and DD-PBE0, much of the spin lies in the film, away from the guest.", "At charge −1 in cell 1, the guest binds to or undoes a flaw of the cell's own (C with 5 bonds), which may hold some of the charge, and may be rarer in a real film.", "At charge −1 in cell 1, the film ends 0.68 eV lower in r²SCAN once the guest is taken out again, and that gain isn't counted.", "At charge −1 in cell 2, the guest binds to or undoes a flaw of the cell's own (N with 4 bonds), which may hold some of the charge, and may be rarer in a real film.", "At charge −1, the cells' sites rank quite differently in HSE06 and DD-PBE0 than in r²SCAN, so the mean there is probably too high, and its levels unsure.", "At charge 0 in cell 1, the guest binds to or undoes a flaw of the cell's own (C with 5 bonds), which may hold some of the charge, and may be rarer in a real film.", "At charge 0 in cell 1, the film ends 0.68 eV lower in r²SCAN once the guest is taken out again, and that gain isn't counted.", "At charge 0 in cell 2, the guest binds to or undoes a flaw of the cell's own (N with 4 bonds, Si with 5 bonds), which may hold some of the charge, and may be rarer in a real film.", "At charge 0, the cells' sites rank quite differently in PBEsol than in r²SCAN, so the mean there is probably too high, and its levels unsure.", "At charge +1 in cell 1, the guest binds to or undoes a flaw of the cell's own (C with 5 bonds), which may hold some of the charge, and may be rarer in a real film.", "At charge +1 in cell 1, the film ends 0.73 eV lower in r²SCAN once the guest is taken out again, and that gain isn't counted.", "At charge +1 in cell 2, the guest binds to or undoes a flaw of the cell's own (N with 4 bonds, Si with 5 bonds), which may hold some of the charge, and may be rarer in a real film.", "At charge +1, the cells' sites rank quite differently in PBEsol than in r²SCAN, so the mean there is probably too high, and its levels unsure.", "At charge +2 in cell 1, the guest binds to or undoes a flaw of the cell's own (C with 5 bonds), which may hold some of the charge, and may be rarer in a real film.", "At charge +2 in cell 1, the film ends 0.73 eV lower in r²SCAN once the guest is taken out again, and that gain isn't counted.", "At charge +2, the cells' sites rank quite differently in HSE06 and DD-PBE0 than in r²SCAN, so the mean there is probably too high, and its levels unsure."]}, "run_times": ["the guest's starting places, by geometry alone, 2 runs: 11 to 13 s each on 4 vCPUs (AMD EPYC 9755).", "relaxations with a learned potential, and not DFT, 20 runs (133 atoms): 6 to 43 s each on one shared H100.", "relaxations at each charge, in r²SCAN at the searches' cutoff, in our DFT code, 2 runs (133 atoms): 364 to 377 s each on one H100.", "relaxations at each charge, in r²SCAN at the searches' cutoff, in our DFT code, 5 runs (133 atoms): 176 to 1,277 s each on 4 vCPUs (AMD EPYC 9755).", "single points in r²SCAN, then r²SCAN+rVV10, then PBEsol, with the search for lower states, in our DFT code, 10 runs (132 to 133 atoms): 62 to 499 s each on 8 vCPUs (AMD EPYC, AMD EPYC 9755).", "single points in HSE06, then DD-PBE0, with the search for lower states, in our DFT code, 2 runs (132 atoms): 12 s each on one H200.", "relaxations of the film with the guest taken out, in r²SCAN at the searches' cutoff, in our DFT code, 3 runs (132 atoms): 86 to 329 s each on 4 vCPUs (AMD EPYC 9755).", "single points in r²SCAN, with the search for lower states, in our DFT code, 3 runs (132 atoms): 39 to 265 s each on 8 vCPUs (AMD EPYC 9755).", "single points in HSE06, then DD-PBE0, with the search for lower states, in our DFT code, 8 runs (133 atoms): 29 to 73 s each on one H100.", "the free atom in r²SCAN, in our DFT code (1 atoms): 56 s on 8 vCPUs (AMD EPYC).", "the free atom in r²SCAN+rVV10, in our DFT code (1 atoms): 90 s on 8 vCPUs (AMD EPYC).", "the free atom in PBEsol, in our DFT code (1 atoms): 75 s on 8 vCPUs (AMD EPYC).", "the free atom in HSE06, in our DFT code (1 atoms): 60 s on 8 vCPUs (AMD EPYC).", "the free atom in DD-PBE0, in our DFT code (1 atoms): 337 s on 8 vCPUs (Intel Xeon).", "the guest's own crystal, relaxed in r²SCAN, in our DFT code (1 atoms): 8 s on 8 vCPUs (AMD EPYC).", "the guest's own crystal, relaxed in r²SCAN+rVV10, in our DFT code (1 atoms): 10 s on 8 vCPUs (AMD EPYC).", "the guest's own crystal, relaxed in PBEsol, in our DFT code (1 atoms): 7 s on 8 vCPUs (AMD EPYC)."]}